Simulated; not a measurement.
{"defect": "interstitial H", "place": "3.3 Å into the Si₀.₂₅Ge₀.₇₅ from interface 1, relaxed Si₀.₂₅Ge₀.₇₅(001) under SiO₂", "stack": "SiO₂ on relaxed Si₀.₂₅Ge₀.₇₅(001)", "series": ["interstitial H in a stack of SiO₂ on relaxed Si₀.₂₅Ge₀.₇₅(001), by its depth at interface 1, relaxed Si₀.₂₅Ge₀.₇₅(001) under SiO₂"], "model": "The clean cell has 212 atoms and is 11.2 × 11.2 Å in the plane. It repeats 18 Å of Si₀.₂₅Ge₀.₇₅ and 12 Å of amorphous SiO₂, with no vacuum. In the plane the Si₀.₂₅Ge₀.₇₅ has r²SCAN's lattice constant (a = 5.611 Å). The alloy is ordered, but its atoms that bond to the film's anions are all Si, and those that bear H are Ge. Its band edges are those of a 16-atom cell of another order, which in r²SCAN lay within 0.06 eV (about 10% of the gap) of the mean of six random 64-atom ones. The film is one small, fully bonded network of about 2.2 g/cm³, which stands in for the glass. The channel's atoms with one, two and three bonds to O number 5, 2 and 1 at interface 1, and 4, 3 and 2 at interface 2. The cell has the bonds of a model of SiO₂ on relaxed Si₀.₅Ge₀.₅(001). That is one of 48 networks that were annealed by switching bonds under a model of springs, with four H atoms on chosen sorts of site. The learned potential PET-MAD relaxed the lowest, and r²SCAN chose among eight for a low energy, a clean gap, a small field in the channel and a usual density. The cell was aged until 47 anneals and pushes with PET-MAD proposed nothing that r²SCAN put 0.01 eV lower. r²SCAN then relaxed its atoms and its period. A real interface has many local structures, and this is only one. The alloy's order has two planes of pure Ge and two of half Ge in turn, which a trend with depth will follow.", "method": "Plane-wave PAW DFT in our DFT code, with waves that fade out about a cutoff of 510 eV and end at 561, the one k-point (¼, ¼, ¼) and 0.01 eV of Gaussian smearing. The meta-GGA r²SCAN and the screened hybrid HSE06 each relaxed all the atoms, at a fixed lattice. The learned potential PET-MAD, which knows no charge, relaxed 64 starts near this site and proposed 23 forms. Rough neutral single points, and then the relaxed states' orbitals, suggested which charges could be stable with the Fermi level between about -0.2 and 1.2 eV on HSE06's scale below. No charge past ±4 was tried, nor past ±2 in a cell that differs from the clean one only by an O atom or an added H. r²SCAN relaxed the likeliest forms, and some that were built by rule, with the charge +1, 0 or −1. In each charge that it held, it also relaxed any new form among the lowest two that another learned potential found from those forms and 32 or more distortions. That search had two rounds, whose starts and forms are counted together, repeats included. The second had more and other distortions, and handed up to twice as many forms to r²SCAN. HSE06 relaxed the lowest of them and further starts, with the charge +1, 0 or −1. Each charge's lowest state was then solved again, in every functional, with a free spin and a search for lower electronic states. A charge counts only if it stays at the defect. Its periodic images are removed by this study's own solution of Komsa and Pasquarello's model, with a Gaussian charge and a fitted dipole between layers of calculated permittivity, lined up at the far atoms. As a check, HSE06 relaxed each state again in a cell of twice the area, without that search. A layer's band edges are calculated apart, in the same functional on a k-mesh, and lined up by the potential at its inner atoms. They are the bulk material's, and lack a thin layer's confinement, though a monolayer's are those of the lone sheet. A crystal's have r²SCAN's shift from spin–orbit coupling, which nothing else has, and a glass's lie in the tails of its bands. No energy has vibrations or temperature.", "known_errors": "Against 10 measured levels of dangling bonds at Si and SiC under SiO₂, HSE06 was 0.58 eV off on average (28% of the gap). That failed our check, as it did no better between like cases than predicting no change. On Si its +1/0 levels were on average 0.31 eV too low (28%), and its 0/−1 levels 0.13 eV too high (12%). On SiC those of a C adatom over a second-layer C, which may not be the measured centre, were 2.01 eV too high (62%). Against 46 measured levels of main-group defects in bulk crystals, placed in the middle of such stacks' channels, HSE06 gave a value for 43, and was 0.13 eV off on average (7% of the gap). That missed our marks, but beat predicting no change between like cases. Against 24 measured levels of transition metals placed likewise, HSE06 was 0.18 eV off on average (13% of the gap). That passed our check. Against 9 measured levels in insulators, which are less surely assigned, HSE06 gave a value for 7, and was 0.54 eV off on average (8% of the insulator's calculated gap), mostly too low. That missed our marks, but beat predicting no change between like cases. Against 36 measured valence offsets at insulators, HSE06 was 0.73 eV off on average (36% of their size), mostly too low. That missed our marks, but beat predicting no change between like cases. HSE06's isotropic hyperfine couplings were a median of 22% from 9 measured ones. That missed our marks, but beat predicting no change between like cases. This stack's HSE06 barrier for electrons from Si₀.₂₅Ge₀.₇₅ into amorphous SiO₂, as a mean over its interfaces, is 0.81 eV (26%) under one laboratory's measurement. A 4×4 k-mesh moved r²SCAN's formation energies of seven defects by up to 0.03 eV (about 1%) in a stack on Si that is 12 Å wide, and a Si vacancy's by 0.18 eV (about 5%) in one of 11 Å. The search for forms had one round unless the method says two, and it can miss a lower one, above all in a glass. After one round, a harder search put some charge over 0.1 eV lower in r²SCAN in 18 of 70 random defects, by 0.55 eV on average (19% of those formation energies) and up to 1.3. After two, a third round did so in 8 of 50 others, by 0.47 eV on average (23% of those formation energies) and up to 1.0. A state with fewer than two unpaired electrons had our DFT code's light search for lower electronic states, and its standard one lowered none of 180 such states. In 139 defects, VASP's r²SCAN levels on the same structures differed by 0.02 eV on average (0.8% of the first layer's HSE06 gap).", "notes": ["In HSE06's charge 0 one of the stack's own H atoms has left its bond (Ge100–H107), which makes another defect. Its energy and levels include that reaction.", "In charge −1 it lies 6.8 Å into the Si₀.₂₅Ge₀.₇₅ from interface 1, relaxed Si₀.₂₅Ge₀.₇₅(001) under SiO₂."], "conventions": "Edges, levels and orbitals count from each functional's own valence edge of Si₀.₂₅Ge₀.₇₅, where that layer comes nearest to the defect. A formation energy has the Fermi level there, and exchanges atoms with H₂ molecules. Atoms keep their numbers in the clean stack. The near atoms' places count from the defect's centre, with z across the layers. Each is at its periodic image nearest that, so a bond may cross the cell's edge. An IAO charge is an atom's charge in our DFT code's intrinsic atomic orbitals. A distortion includes any shift of whole layers against each other, which so small a cell can exaggerate.", "band_edges_eV": {"HSE06": {"Si₀.₂₅Ge₀.₇₅": {"valence": 0.0, "conduction": 0.83}, "amorphous SiO₂": {"valence": -4.36, "conduction": 3.11}}, "HISS": {"Si₀.₂₅Ge₀.₇₅": {"valence": 0.0, "conduction": 1.11}, "amorphous SiO₂": {"valence": -4.92, "conduction": 3.62}}, "TASK": {"Si₀.₂₅Ge₀.₇₅": {"valence": 0.0, "conduction": 0.82}, "amorphous SiO₂": {"valence": -4.1, "conduction": 4.39}}, "r²SCAN": {"Si₀.₂₅Ge₀.₇₅": {"valence": 0.0, "conduction": 0.48}, "amorphous SiO₂": {"valence": -3.73, "conduction": 2.64}}, "G₀W₀ from HSE06, in the bulk crystal, on HSE06's scale, with no like correction to the defect's levels": {"known_error": "G₀W₀'s edges aren't shown to be better than the hybrids'. It has no vertex terms or vibrations, its gap of Si is 1.41 eV, or 26% over the 1.12 measured at room temperature, and a start from r²SCAN made seven crystals' gaps 6 to 15% narrower.", "Si₀.₂₅Ge₀.₇₅": {"valence": -0.53, "conduction": 0.48}}}, "lowest held charges as the Fermi level rises through the gap of Si₀.₂₅Ge₀.₇₅": {"HSE06": ["+1", "−1"], "HISS": ["+1", "−1"], "TASK": ["+1", "0", "−1"], "r²SCAN": ["+1", "−1"]}, "charge_transition_levels": [{"charges": "+1/0", "eV": {"HSE06": 0.49, "HISS": 0.63, "TASK": 0.25, "r²SCAN": 0.26}, "against Si₀.₂₅Ge₀.₇₅": {"in the gap": ["HSE06", "HISS", "TASK", "r²SCAN"]}, "in_HSE06": {"both_charges_can_be_the_lowest": false, "mass_weighted_distortion_angstrom_root_u": 5.3, "note": "The two charges differ in their bonds, so the distortion and any relaxation energy include that rebonding, which may have a barrier.", "from the edges of Si₀.₂₅Ge₀.₇₅, eV": {"over_valence": 0.49, "under_conduction": 0.34}, "from the edges of amorphous SiO₂, eV": {"over_valence": 4.85, "under_conduction": 2.62}, "at the fixed atoms of charge +1": {"vertical_level_eV": 0.9, "relaxation_energy_eV": 0.41}, "at the fixed atoms of charge 0": {"vertical_level_eV": -0.25, "relaxation_energy_eV": 0.74}, "eV in a cell of twice the area": 0.51}}, {"charges": "+1/−1", "eV": {"HSE06": 0.39, "HISS": 0.61, "TASK": 0.28, "r²SCAN": 0.2}, "against Si₀.₂₅Ge₀.₇₅": {"in the gap": ["HSE06", "HISS", "TASK", "r²SCAN"]}, "in_HSE06": {"both_charges_can_be_the_lowest": true, "mass_weighted_distortion_angstrom_root_u": 6.9, "note": "The two charges differ in their bonds, so the distortion and any relaxation energy include that rebonding, which may have a barrier.", "from the edges of Si₀.₂₅Ge₀.₇₅, eV": {"over_valence": 0.39, "under_conduction": 0.44}, "from the edges of amorphous SiO₂, eV": {"over_valence": 4.75, "under_conduction": 2.72}, "eV in a cell of twice the area": 0.36}}, {"charges": "0/−1", "eV": {"HSE06": 0.29, "HISS": 0.58, "TASK": 0.31, "r²SCAN": 0.15}, "against Si₀.₂₅Ge₀.₇₅": {"in the gap": ["HSE06", "HISS", "TASK", "r²SCAN"]}, "in_HSE06": {"both_charges_can_be_the_lowest": false, "mass_weighted_distortion_angstrom_root_u": 8.7, "note": "The two charges differ in their bonds, so the distortion and any relaxation energy include that rebonding, which may have a barrier.", "from the edges of Si₀.₂₅Ge₀.₇₅, eV": {"over_valence": 0.29, "under_conduction": 0.54}, "from the edges of amorphous SiO₂, eV": {"over_valence": 4.65, "under_conduction": 2.82}, "at the fixed atoms of charge 0": {"vertical_level_eV": 1.13, "relaxation_energy_eV": 0.84}, "eV in a cell of twice the area": 0.22}}], "U = E(q+1) + E(q−1) − 2E(q), in eV, by q": {"0": {"HSE06": -0.2, "HISS": -0.05, "TASK": 0.07, "r²SCAN": -0.11}}, "charge_states": [{"charge": "+1", "formation_energy_eV": {"HSE06": 1.07, "HISS": 0.94, "r²SCAN": 1.21}, "in_HSE06": {"net_spin_moment_mu_B": 0, "atoms": [{"atom": "H213", "bonds_angstrom": {"Si92": 1.562, "Ge83": 1.712}, "bond_angles_degrees": [141.0], "iao_charge": -0.09}, {"atom": "Ge83", "bonds_angstrom": {"H213": 1.712, "Ge74": 2.426, "Ge89": 2.426, "Ge75": 2.43}, "bond_angles_degrees": [82.9, 103.4, 107.8, 115.9, 116.2, 122.2], "iao_charge": 0.18, "iao_charge_in_the_clean_stack": -0.03}, {"atom": "Si92", "bonds_angstrom": {"H213": 1.562, "Ge100": 2.373, "Si99": 2.406, "Ge84": 2.419}, "bond_angles_degrees": [88.1, 91.9, 107.0, 112.4, 115.9, 129.3], "iao_charge": 0.17, "iao_charge_in_the_clean_stack": 0.01}], "new_bonds_angstrom": {"Ge83–H213": 1.71, "Si92–H213": 1.56}, "broken_bonds_angstrom": {"Ge83–Si92": 3.09}, "largest_move_of_a_host_atom_angstrom": {"within 5 Å": 0.41, "beyond": 0.06}, "included_correction_for_periodic_images_eV": 0.04, "near_atoms_angstrom": {"H213": [-0.12, -0.24, -0.25], "Si92": [0.7, -0.67, 1.0], "Ge83": [-0.92, 1.12, -0.92], "Ge100": [1.68, 1.3, 1.9], "Si99": [-1.29, -1.31, 2.19], "Ge84": [2.1, -1.99, -0.46], "Ge75": [-2.21, -0.59, -2.08], "Ge89": [-2.05, 2.28, 0.88], "Ge74": [0.88, 2.34, -2.0], "Si97": [-0.05, 2.99, 2.0], "Si104": [-3.01, 0.39, 2.0], "Ge67": [-0.64, -1.94, -3.36], "H107": [1.86, 0.91, 3.36], "Ge76": [0.72, -3.39, -1.9], "Ge79": [3.49, -0.53, -1.91], "Ge91": [-2.09, -3.31, 1.03], "Ge88": [-3.49, -2.02, -0.54]}}, "change of HSE06's formation energy in a cell of twice the area, eV": 0.04, "higher_forms_without_the_electronic_search": {"HSE06": [{"eV_higher": 0.09, "net_spin_moment_mu_B": 0, "new_bonds_angstrom": {"Ge75–H213": 1.67, "Ge88–H213": 1.68}, "broken_bonds_angstrom": {"Ge75–Ge88": 3.3}}], "r²SCAN": [{"eV_higher": 0.07, "net_spin_moment_mu_B": 0, "new_bonds_angstrom": {"Ge75–H213": 1.67, "Ge88–H213": 1.67}, "broken_bonds_angstrom": {"Ge75–Ge88": 3.31}}, {"eV_higher": 0.24, "net_spin_moment_mu_B": 0, "new_bonds_angstrom": {"Ge74–H213": 1.64, "Ge83–H213": 1.64}, "broken_bonds_angstrom": {"Ge74–Ge83": 3.26}}, {"eV_higher": 0.47, "net_spin_moment_mu_B": 0, "new_bonds_angstrom": {"Ge83–H213": 1.69, "Si92–H107": 1.49, "Ge100–H213": 1.8}, "broken_bonds_angstrom": {"Ge83–Si92": 3.75, "Ge100–H107": 3.2}}, {"eV_higher": 0.92, "net_spin_moment_mu_B": 0, "new_bonds_angstrom": {"Ge57–H213": 1.6}, "broken_bonds_angstrom": {"Ge54–Ge57": 2.88}}]}}, {"charge": "0", "formation_energy_eV": {"HSE06": 1.56, "HISS": 1.57, "r²SCAN": 1.47}, "in_HSE06": {"net_spin_moment_mu_B": 1, "atoms": [{"atom": "H213", "bonds_angstrom": {"Ge83": 1.543}, "iao_charge": -0.09}, {"atom": "Ge100", "bonds_angstrom": {"Si92": 2.365, "Si97": 2.412, "Ge93": 2.428}, "bond_angles_degrees": [110.2, 115.8, 123.9], "iao_charge": -0.07, "iao_charge_in_the_clean_stack": 0.01}, {"atom": "Ge83", "bonds_angstrom": {"H213": 1.543, "Ge75": 2.407, "Ge89": 2.419, "Ge74": 2.421}, "bond_angles_degrees": [98.9, 103.9, 105.1, 112.4, 114.4, 119.4], "iao_charge": 0.06, "iao_charge_in_the_clean_stack": -0.03}, {"atom": "Si92", "bonds_angstrom": {"H107": 1.502, "Ge100": 2.365, "Si99": 2.385, "Ge84": 2.432}, "bond_angles_degrees": [99.6, 100.7, 103.6, 112.1, 112.2, 124.6], "iao_charge": 0.13, "iao_charge_in_the_clean_stack": 0.01}, {"atom": "H107", "bonds_angstrom": {"Si92": 1.502}, "iao_charge": -0.09, "iao_charge_in_the_clean_stack": -0.03}], "new_bonds_angstrom": {"Ge83–H213": 1.54, "Si92–H107": 1.5}, "broken_bonds_angstrom": {"Ge83–Si92": 3.57, "Ge100–H107": 3.09}, "largest_move_of_a_host_atom_angstrom": {"within 5 Å": 2.69, "beyond": 0.12}, "hirshfeld_spins": {"Ge100": 0.55}, "hyperfine_couplings_MHz": [{"atom": "Ge100", "isotope": "Ge-73", "isotropic": -91.5, "principal_values": [-151.3, -61.9, -61.3]}, {"atom": "Ge82", "isotope": "Ge-73", "isotropic": -18.0, "principal_values": [-19.1, -17.8, -17.1]}, {"atom": "Ge77", "isotope": "Ge-73", "isotropic": -12.5, "principal_values": [-15.6, -11.0, -10.8]}, {"atom": "H213", "isotope": "H-1", "isotropic": 8.2, "principal_values": [4.8, 6.2, 13.5]}], "included_correction_for_periodic_images_eV": 0.0, "near_atoms_angstrom": {"H213": [0.0, 0.0, 0.0], "Ge83": [-0.82, 1.01, -0.83], "Si92": [1.04, -0.9, 1.55], "Si99": [-1.22, -1.25, 2.21], "Ge84": [2.08, -1.9, -0.41], "Ge100": [1.73, 1.34, 1.88], "Ge75": [-2.17, -0.54, -2.08], "Ge89": [-2.02, 2.29, 0.83], "Ge74": [0.84, 2.34, -2.0], "Si97": [-0.03, 2.98, 1.96], "H107": [1.77, -1.66, 2.63], "Si104": [-2.97, 0.43, 1.98], "Ge76": [0.74, -3.34, -1.88], "Ge67": [-0.63, -1.92, -3.35], "Ge91": [-2.05, -3.25, 1.03], "Ge79": [3.49, -0.5, -1.89], "Ge88": [-3.46, -2.0, -0.57], "Ge93": [3.72, 2.3, 0.87]}}, "change of HSE06's formation energy in a cell of twice the area, eV": 0.05, "higher_forms_without_the_electronic_search": {"HSE06": [{"eV_higher": 0.2, "net_spin_moment_mu_B": 1, "new_bonds_angstrom": {"Ge83–H213": 1.62, "Si92–H213": 1.76}, "broken_bonds_angstrom": {"Ge83–Si92": 3.36}}, {"eV_higher": 0.23, "net_spin_moment_mu_B": 1, "new_bonds_angstrom": {"Si60–H213": 1.55}, "broken_bonds_angstrom": {"Ge52–Si60": 2.8}}], "r²SCAN": [{"eV_higher": 0.14, "net_spin_moment_mu_B": 1, "new_bonds_angstrom": {"Ge83–H213": 1.63, "Si92–H213": 1.74}, "broken_bonds_angstrom": {"Ge83–Si92": 3.35}}, {"eV_higher": 0.22, "net_spin_moment_mu_B": 1, "new_bonds_angstrom": {"Si60–H213": 1.55}, "broken_bonds_angstrom": {"Ge52–Si60": 2.75}}, {"eV_higher": 0.34, "net_spin_moment_mu_B": 1, "new_bonds_angstrom": {"Si68–H213": 1.59}}, {"eV_higher": 0.42, "net_spin_moment_mu_B": 1, "new_bonds_angstrom": {"Ge74–H213": 1.71, "Ge83–H213": 1.65}, "broken_bonds_angstrom": {"Ge74–Ge83": 3.35}}, {"eV_higher": 0.49, "net_spin_moment_mu_B": 1, "new_bonds_angstrom": {"Ge83–H213": 1.67}}]}}, {"charge": "−1", "formation_energy_eV": {"HSE06": 1.85, "HISS": 2.16, "r²SCAN": 1.62}, "in_HSE06": {"net_spin_moment_mu_B": 0, "atoms": [{"atom": "H213", "bonds_angstrom": {"Si60": 1.593}, "iao_charge": -0.2}], "new_bonds_angstrom": {"Si60–H213": 1.59}, "largest_move_of_a_host_atom_angstrom": {"within 5 Å": 0.49, "beyond": 0.08}, "included_correction_for_periodic_images_eV": 0.03, "near_atoms_angstrom": {"Si92": [0.56, -0.53, 0.81], "Ge83": [-0.7, 0.83, -0.7], "Si99": [-1.27, -1.29, 2.15], "Ge100": [1.67, 1.25, 1.92], "Ge84": [2.04, -1.93, -0.48], "Ge75": [-2.15, -0.6, -2.0], "Ge74": [0.83, 2.28, -1.93], "Ge89": [-2.01, 2.22, 0.83], "Si97": [-0.05, 2.96, 2.01], "Si104": [-3.0, 0.4, 2.0], "H213": [-0.5, 0.68, -3.57], "Ge67": [-0.67, -2.03, -3.31], "H107": [1.87, 0.9, 3.39], "Ge76": [0.74, -3.44, -1.9], "Ge91": [-2.09, -3.3, 1.02], "Ge79": [3.51, -0.56, -1.92], "Ge88": [-3.51, -2.02, -0.54], "Si60": [0.47, -0.24, -4.45]}}, "change of HSE06's formation energy in a cell of twice the area, eV": -0.02, "higher_forms_without_the_electronic_search": {"r²SCAN": [{"eV_higher": 0.1, "net_spin_moment_mu_B": 0, "new_bonds_angstrom": {"Si92–H213": 1.59}}, {"eV_higher": 0.34, "net_spin_moment_mu_B": 0, "new_bonds_angstrom": {"Ge83–H213": 1.54, "Si92–H107": 1.51}, "broken_bonds_angstrom": {"Ge83–Si92": 3.53, "Ge100–H107": 3.04}}, {"eV_higher": 0.44, "net_spin_moment_mu_B": 0, "new_bonds_angstrom": {"Si92–H107": 1.51, "Ge100–H213": 1.55}, "broken_bonds_angstrom": {"Ge83–Si92": 3.17, "Ge100–H107": 3.2}}, {"eV_higher": 0.6, "net_spin_moment_mu_B": 0, "new_bonds_angstrom": {"Ge83–H213": 1.54}, "broken_bonds_angstrom": {"Ge83–Si92": 3.88}}]}}], "agreement_of_the_functionals": {"formation_energies_of_one_sign": "3 of 3"}, "run_times": ["r²SCAN relaxation in our DFT code (212 atoms): 55 s on 16 vCPUs (AMD EPYC).", "search of the defect's forms with the learned potential PET-MAD, 2 runs (213 atoms): 228 to 274 s each on 16 vCPUs (AMD EPYC).", "r²SCAN single point with a search for lower states in our DFT code (212 atoms): 140 s on 16 vCPUs (AMD EPYC).", "r²SCAN rough single points on the proposed forms in our DFT code, 6 runs (213 atoms): 107 to 216 s each on 16 vCPUs (AMD EPYC 9755).", "r²SCAN relaxation in our DFT code, 28 runs (212 to 213 atoms): 11 to 31 s each on one H100.", "relaxations with a learned potential, and not DFT, 6 runs (213 atoms): 4 to 7 s each on one shared H100.", "r²SCAN single point with a search for lower states in our DFT code, 4 runs (213 atoms): 11 to 15 s each on one H100.", "HSE06 relaxation in our DFT code (212 atoms): 328 s on 16 vCPUs (AMD EPYC).", "HSE06 single point with a search for lower states in our DFT code (212 atoms): 38 s on one H200.", "HSE06 relaxation in our DFT code, 10 runs (213 to 425 atoms): 15 to 72 s each on one H100.", "HSE06 single point with a search for lower states in our DFT code, 6 runs (213 atoms): 38 to 47 s each on one H100.", "HISS single point with a search for lower states in our DFT code, 4 runs (212 to 213 atoms): 52 to 64 s each on one H100.", "TASK single point with a search for lower states in our DFT code, 3 runs (213 atoms): 12 to 16 s each on one H100.", "TASK single point with a search for lower states in our DFT code (212 atoms): 139 s on 16 vCPUs (AMD EPYC).", "HSE06 relaxation in our DFT code (424 atoms): 44 s on one H200."]}